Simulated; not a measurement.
{"formula": "Sn2SiS4", "space_group": "P2_1/c", "property": "large polarons", "method": {"name": "r²SCAN+rVV10, by Fröhlich's model and Feynman's solution of it, from the band masses, the Born charges and the vibrations at Γ, with the response to a field in r²SCAN", "program": "dft", "known_error": "In our tests on six simple semiconductors and halides, the electrons' coupling lay within 20% of the value that follows from measurements in five (listed by Devreese, arXiv:cond-mat/0004497) and was half of it in CuCl (whose measured phonon we took from memory), and holes, edges of d or f bands and compounds of Pb, Bi or Po weren't tested."}, "notes": ["Spin–orbit coupling is left out. Where an edge is made of the levels of Sn, other than s levels, it can change that carrier's mass severalfold, and the other values change with the mass.", "Masses are in electron masses, at the polar phonons' energy from each band edge, and α is the Fröhlich coupling. The model leaves out short-range forces, which can trap a carrier whatever its α.", "Here k is in the reciprocal vectors of the cell that is given.", "The remaining notes are on the crystal's structure and ground state.", "The gap in r²SCAN+rVV10 is typically 20 to 30% too narrow, by our tests."], "values": {"electron_frohlich_coupling": null, "electron_polaron_binding_meV": null, "electron_polaron_mass_m_e": null, "hole_frohlich_coupling": 2.5, "hole_polaron_binding_meV": 62, "hole_polaron_mass_m_e": 2.0, "mean_longitudinal_polar_phonon_meV": 25}, "structure": {"cell": {"a": 8.238, "b": 8.309, "c": 11.225, "beta": 117.19}, "sites": [["Sn", "4e", 0.0059, 0.2409, 0.3932], ["Sn", "4e", 0.4503, 0.1519, 0.6955], ["Si", "4e", 0.2946, 0.7152, 0.48], ["S", "4e", 0.0652, 0.6313, 0.9139], ["S", "4e", 0.2469, 0.5364, 0.599], ["S", "4e", 0.3037, 0.6199, 0.3058], ["S", "4e", 0.4516, 0.1792, 0.3961]], "relaxed_in": "r²SCAN+rVV10", "starting_structure": "a calculated one from the Materials Project"}, "ground_state": {"method": "r²SCAN+rVV10", "program": "dft", "energy_above_hull_meV_per_atom": 6, "magnetic_order": "none"}, "notes_on_the_results": {"notes": ["ε∞ is 7.32 and ε₀ is 21.9, and 1/ε∞ − 1/ε₀, as a mean over directions, is 0.0905. The longitudinal polar modes that screen most lie between 12 and 64 meV. One mean stands for them only roughly.", "Electrons, at a point near k = (0.41, 0.39, 0.14): the conductivity mass is 0.73, and α uses ⟨√m⟩² = 0.80. Summed over the polar modes, α is 2.00, and with a mean phonon of 24 meV the length √(ħ/2mω) is 13.9 Å. The polaron is bound by 50.3 meV, and its mass is 1.1. With the band's anisotropy, the coupling is taken to add to the polaron's mass as α = 2.31 would in a round band. By direction and band, the masses run from about 0.42 to 1.4 or more, so one mass stands for them only roughly. None of these numbers for the electrons counts as a value, since in r²SCAN+rVV10 another valley at Γ, or a flat stretch of the band, lies within 0.05 eV of their edge, and the model leaves that out.", "Holes, at a point near k = (0.56, 0.06, −0.17): the conductivity mass is 1.1, and α uses ⟨√m⟩² = 1.2. Summed over the polar modes, α is 2.50, and with a mean phonon of 24 meV the length √(ħ/2mω) is 11.4 Å. The polaron is bound by 62.5 meV, and its mass is 2.0. By direction and band, the masses run from about 0.71 to 2.2 or more, so one mass stands for them only roughly."]}, "run_times": {"this_property": ["r²SCAN+rVV10 finite-difference Γ-point phonons with their ground state (28 atoms, 24 k-points): 12 min on 16 vCPUs (Intel Xeon).", "r²SCAN DFPT permittivity and Born charges with their ground state (28 atoms, 24 k-points, further k-points of its own for the field's response): 48 s on 16 vCPUs (AMD EPYC).", "r²SCAN+rVV10 single point with band energies, 6 runs (28 atoms, 18 k-points): from 11 s (bands at 5 k-points) to 2.1 min (bands at 393 k-points) on 16 vCPUs (Intel Xeon), summing to 4.9 min.", "Together these used 4.8 vCPU-hours."]}}